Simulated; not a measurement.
{"formula": "SrBi5O9", "space_group": "P1", "property": "band gap and magnetic moments under pressure", "method": {"name": "r²SCAN+rVV10, from cells of slightly less and more volume with the shape and atoms relaxed, at 0 K", "program": "dft", "known_error": "In our tests of r²SCAN on nine mostly stiff crystals without moments, the gap's dE/d ln V was on average 1.0 eV from the measured one and its dE/dP 7 meV per GPa, though a soft crystal's error per GPa can be many times that, and those tests say nothing of a magnet's slopes."}, "notes": ["Its molecules, chains or layers are only weakly bound to one another, so the modulus, and any slope per GPa, is rough.", "The slopes leave out spin–orbit coupling, which can change them.", "The remaining notes are on the crystal's structure and ground state.", "Where the moments lie on non-metals, the gap in r²SCAN+rVV10 can be far narrower than a hybrid functional's.", "r²SCAN+rVV10 can choose the wrong magnetic order, or give one to a crystal that really has none."], "caution": "The crystal's structure or ground state is in some doubt; see the notes after the results.", "values": {"gap_slope_with_pressure_meV_per_GPa": -60.4, "gap_slope_with_log_volume_eV": 3.17, "least_direct_gap_slope_with_log_volume_eV": 2.73, "log_moment_slope_with_log_volume": 0.02, "hydrostatic_bulk_modulus_GPa": 52.5}, "structure": {"cell": {"a": 4.06, "b": 6.722, "c": 9.657, "alpha": 81.25, "beta": 77.74, "gamma": 89.13}, "sites": [["Sr", "1a", 0, 0, 0], ["Bi", "1a", 0.1295, 0.4011, 0.653], ["Bi", "1a", 0.3332, 0.1252, 0.33], ["Bi", "1a", 0.5155, 0.4981, 0.9953], ["Bi", "1a", 0.6625, 0.9061, 0.6658], ["Bi", "1a", 0.8094, 0.5855, 0.314], ["O", "1a", -0.0066, 0.3629, 0.8713], ["O", "1a", 0.1844, 0.0665, 0.6827], ["O", "1a", 0.3303, 0.4829, 0.2716], ["O", "1a", 0.4497, 0.1697, 0.1063], ["O", "1a", 0.567, 0.8559, 0.8843], ["O", "1a", 0.5863, 0.5739, 0.6597], ["O", "1a", 0.7641, 0.2659, 0.41], ["O", "1a", 0.8367, 0.9106, 0.2909], ["O", "1a", 0.9124, 0.613, 0.09]], "relaxed_in": "r²SCAN+rVV10", "starting_structure": "a calculated one from the Alexandria database"}, "ground_state": {"method": "r²SCAN+rVV10", "program": "dft", "energy_above_hull_meV_per_atom": 95, "band_gap_eV": 0.82, "band_gap_with_spin_orbit_eV": 0.77, "magnetic_order": "antiferromagnetic", "kind_of_order_is_decided_in_this_method": false}, "notes_on_the_results": {"notes": ["With 2% less and more volume (steps of 0.02 in ln V), and the shape and atoms relaxed, in the same magnetic order, the pressure changes by +1.17 and −0.93 GPa, which is a bulk modulus of 52.5 GPa. Each 1% of volume changes a by 0.29%, b by 0.13% and c by 0.54%, and the angles too.", "The r²SCAN+rVV10 gap changes by −70 meV when squeezed and by +57 meV when stretched, so dE/d ln V is 3.17 eV and dE/dP is −60.4 meV per GPa.", "The least direct gap changes by −62 meV when squeezed and by +48 meV when stretched, so its dE/d ln V is 2.73 eV and its dE/dP is −52.1 meV per GPa.", "The integral of the spin density's size, which is 0.07 μB per atom, changes by −0.11% when squeezed and by −0.02% when stretched, so d ln m/d ln V is 0.02.", "The remaining notes are on the crystal's structure and ground state.", "Learned potentials relaxed some other structures of this formula and put them higher, and DFT didn't calculate them, so one may still be lower.", "The magnetic order is undecided, since the lowest states are too close to rank with confidence.", "The gap depends on the order: in r²SCAN+rVV10 and on the same k-points, another state, with a net moment of 1.0 μB per formula unit, has a gap that is 0.34 eV narrower.", "The ground state's band edges weren't searched for again with spin–orbit coupling, so its gap with that may be too wide."]}, "run_times": {"this_property": ["r²SCAN+rVV10 relaxation in a fixed cell, 11 runs (30 atoms, 96 k-points, spin-polarised): from 4.8 min (5 steps) to 11 min (8 steps) on 16 vCPUs (AMD EPYC), summing to 76 min.", "r²SCAN+rVV10 single point with band energies, 3 runs (30 atoms, 96 k-points, bands at 46 k-points, spin-polarised): 1.9 to 2.3 min each on 16 vCPUs (AMD EPYC), summing to 6.2 min.", "Together these used 22 vCPU-hours."]}}